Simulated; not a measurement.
{"formula": "ThGeO4", "space_group": "I4_1/a", "property": "Seebeck coefficient against doping and temperature", "of": {"carriers": "electrons"}, "method": {"name": "Boltzmann equation at a constant relaxation time, on r²SCAN's bands with spin–orbit coupling", "program": "The DFT code and BoltzTraP2 26.3.1", "known_error": "In our only tests with gaps over 1 eV in r²SCAN, on three oxides and TiCoSb, whose gaps reach 2.2 eV, it fell short of all 14 measured coefficients, typically by a third."}, "notes": ["BoltzTraP2 interpolated the bands from 144 k-points that symmetry leaves distinct, and misses further points near the edges by about 1 meV.", "Each mass is that of one parabolic band with as many electrons and the same conductivity or Seebeck coefficient.", "The values without an axis are for grains of all orientations side by side.", "While one sign of carrier conducts, the coefficient depends on how the relaxation time changes with energy, and not on its length. The second set of values has scattering in proportion to the density of states, which in doped crystals missed measurements by more, nearly always falling short, and sometimes had the wrong sign.", "Doping only moves the Fermi level in the static crystal's bands, which is crude at 10²¹ per cm³. Phonon drag and polarons are left out, and whether the crystal can be so doped or so heated isn't calculated.", "The remaining notes are on the crystal's structure and ground state.", "The gap in r²SCAN is typically 20 to 30% too narrow, by our tests."], "structure": {"origin_choice": 2, "cell": {"a": 5.152, "c": 11.546}, "sites": [["Th", "4a", 0, 0.25, 0.125], ["Ge", "4b", 0, 0.25, 0.625], ["O", "16f", 0.1486, 0.0044, 0.2962]], "relaxed_in": "r²SCAN", "starting_structure": "a calculated one from the Materials Project"}, "values": {"net_doping_per_cm3": [1e+18, 1e+19, 1e+20, 1e+21], "seebeck_coefficient_microvolt_per_K": {"300 K": [-441, -248, -93, -79], "600 K": [-562, -366, -196, -119], "900 K": [-668, -472, -287, -151]}, "seebeck_coefficient_with_scattering_by_density_of_states_microvolt_per_K": {"300 K": [-384, -195, -47, 64], "600 K": [-479, -283, -104, 31], "900 K": [-557, -359, -169, -11]}, "seebeck_coefficient_by_axis_microvolt_per_K": {"a": {"300 K": [-441, -248, -93, -90], "600 K": [-567, -372, -204, -130], "900 K": [-679, -482, -298, -161]}, "c": {"300 K": [-442, -249, -92, -53], "600 K": [-552, -356, -181, -92], "900 K": [-647, -450, -264, -127]}}, "conductivity_over_relaxation_time_1e18_per_ohm_m_s": {"300 K": [0.039, 0.38, 3.4, 19], "600 K": [0.031, 0.3, 2.7, 16], "900 K": [0.02, 0.2, 1.9, 13]}, "conductivity_over_relaxation_time_by_axis_1e18_per_ohm_m_s": {"a": {"300 K": [0.037, 0.37, 3.2, 20], "600 K": [0.03, 0.3, 2.6, 17], "900 K": [0.02, 0.2, 1.9, 14]}, "c": {"300 K": [0.042, 0.42, 3.7, 16], "600 K": [0.033, 0.32, 2.8, 14], "900 K": [0.02, 0.2, 1.8, 11]}}, "fermi_level_above_the_conduction_band_bottom_eV": {"300 K": [-0.07, 0.0, 0.1, 0.28], "600 K": [-0.2, -0.08, 0.06, 0.24], "900 K": [-0.39, -0.21, -0.02, 0.19]}, "conductivity_mass_in_electron_masses": {"300 K": [0.72, 0.73, 0.83, 1.5], "600 K": [0.91, 0.93, 1.0, 1.8], "900 K": [1.4, 1.4, 1.5, 2.2]}, "seebeck_mass_in_electron_masses": {"300 K": [0.67, 0.67, 0.71, 2.8], "600 K": [0.85, 0.86, 1.0, 2.2], "900 K": [1.3, 1.3, 1.4, 2.1]}, "highest_power_factor_over_relaxation_time_1e10_W_per_m_K2_s": {"300 K": 12, "600 K": 22, "900 K": 29}, "doping_at_that_power_factor_per_cm3": {"300 K": 1e+21, "600 K": 1e+21, "900 K": 1e+21}, "seebeck_coefficient_at_that_power_factor_microvolt_per_K": {"300 K": -79, "600 K": -119, "900 K": -151}, "with_a_coefficient_of_at_least_100_microvolt_per_K": {"highest_power_factor_over_relaxation_time_1e10_W_per_m_K2_s": {"300 K": 3.1}, "doping_at_that_power_factor_per_cm3": {"300 K": 4e+19}, "seebeck_coefficient_at_that_power_factor_microvolt_per_K": {"300 K": -138}}, "gap_of_these_bands_eV": 4.87}, "ground_state": {"method": "r²SCAN", "program": "dft", "energy_above_hull_meV_per_atom": 0, "magnetic_order": "none"}, "notes_on_the_results": {"notes": ["The bands have a gap of 4.87 eV, against a gap of 4.88 eV without spin–orbit coupling. r²SCAN puts empty f bands too low and filled ones too high, so these results would be unreliable if the narrow f bands of Th lay near a band edge, which this calculation doesn't tell.", "Within 0.3 eV of their bottom, the conduction bands have minima at Γ (one valley) and at a point near k = (0.54, 0.14, 0.01) (4 valleys, 0.27 eV higher). Here k is in the reciprocal axes of the conventional cell. Valleys with a barrier of under 15 meV between them count as one.", "The highest power factor is sought among the dopings of 10¹⁷ to 10²¹ per cm³ that give the coefficient the carriers' own sign, and leave the Fermi level within 0.5 eV of the gap. At 300, 600 and 900 K it is still rising at one of those limits. At 300 K its coefficient is under 100 μV/K in size, so the carriers' own conduction of heat would leave a poor thermoelectric."]}, "run_times": {"this_property": ["r²SCAN+SOC single point with band energies, 3 runs (12 atoms, 75 k-points): from 12 s (bands at 39 k-points) to 44 s (bands at 130 k-points) on 16 vCPUs (Intel Xeon), summing to 70 s.", "BoltzTraP2, band interpolation and Boltzmann transport (12 atoms, 14 bands, 144 irreducible k-points): 10 s on 4 vCPUs (AMD EPYC).", "BoltzTraP2, band interpolation and search for valleys (12 atoms, 14 bands, 144 irreducible k-points): 3 s on 4 vCPUs (AMD EPYC).", "Together these used 20 vCPU-minutes."]}}